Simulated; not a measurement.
{"formula": "V3MoCr4", "space_group": "Pmmm", "property": "relaxed structure and formation energy", "method": {"name": "r²SCAN", "program": "dft", "known_error": "On magnetic metals in our tests, it missed measured formation enthalpies by 0.08 eV per atom and volumes by 2% on average. Its competing phases and elements may have used any of our builds. Put on one zero, their energies agreed within 0.13 meV per atom in nine of ten, but about one magnetic run in fifty ended in another state."}, "notes": ["A learned potential took the relaxation's first steps, and DFT finished it. No distortion of lower symmetry was looked for, except any that an order of spins or orbitals brings, so the crystal may be unstable against one.", "The hull is built from a list of measured and predicted phases of these elements, in the same method. Most of those were relaxed by a learned potential and then loosely by DFT, which in a few left the potential's cell as it was.", "In our tests the cohesive energies of 22 transition metals missed by 0.4 eV per atom on average, and a compound carries its elements' errors in proportion.", "The states at the Fermi level are averaged over about 0.1 eV.", "A label such as V1 counts that element's sites, in the structure's order.", "The formation energy is relative to bcc V, bcc Mo and antiferromagnetic bcc Cr.", "Our list of phases has no other structure of this formula, so none was compared.", "r²SCAN puts the magnetic metals Cr, Fe and Co too low in energy beside many of their compounds, so one that has been made can seem unstable, most of all where that element is among its competing phases. In our tests, the formation energies of CoSb, Co₂P, Zr₂Co, HfCo₂, FeGe, FeSi and Cr₃Si lay about 0.1 to 0.2 eV per atom above measured ones, but those of Pt's alloys with Cr or Fe (CrPt₃, FePt, FePt₃ and Fe₃Pt) lay about as far below.", "r²SCAN can give a metal moments that are too large, or that the real one lacks, and can choose the wrong order."], "structure": {"cell": {"a": 2.968, "b": 4.198, "c": 8.344}, "sites": [["V", "1a", 0, 0, 0], ["V", "2r", 0, 0.5, 0.2441], ["Mo", "1c", 0, 0, 0.5], ["Cr", "1f", 0.5, 0.5, 0], ["Cr", "1h", 0.5, 0.5, 0.5], ["Cr", "2s", 0.5, 0, 0.2476]], "relaxed_in": "r²SCAN", "before_relaxation": {"source": "a calculated one from the Alexandria database", "space_group": "Pmmm", "cell": {"a": 2.945, "b": 4.176, "c": 8.294}, "sites": [["V", "1a", 0, 0, 0], ["V", "2r", 0, 0.5, 0.2453], ["Mo", "1c", 0, 0, 0.5], ["Cr", "1f", 0.5, 0.5, 0], ["Cr", "1h", 0.5, 0.5, 0.5], ["Cr", "2s", 0.5, 0, 0.2453]]}}, "values": {"formation_energy_eV_per_atom": 0.041, "energy_above_hull_meV_per_atom": 84, "cohesive_energy_eV_per_atom": 4.16, "band_gap_eV": 0.0, "states_at_fermi_level_per_eV_per_atom": 0.75, "unenhanced_sommerfeld_coefficient_mJ_per_K2_per_mol_of_atoms": 1.77, "density_g_per_cm3": 7.3, "volume_Å3_per_atom": 12.99, "magnetic_order": "ferrimagnetic", "kind_of_order_is_decided_in_this_method": true, "net_moment_μB_per_formula_unit": 2.0, "dimensions_of_bonding": 3, "is_polar": false, "nearest_neighbours_Å": {"V–Cr": 2.52, "Mo–Cr": 2.57}, "neighbours": {"V1": "8 Cr (4 at 2.54 and 4 at 2.57 Å) and 6 V (4 at 2.92 and 2 at 2.97 Å)", "V2": "8 Cr (2 at 2.52, 4 at 2.57 and 2 at 2.60 Å), 4 V (2 at 2.92 and 2 at 2.97 Å) and 2 Mo at 2.99 Å", "Mo": "8 Cr (4 at 2.57 and 4 at 2.58 Å), 2 Mo at 2.97 Å and 4 V at 2.99 Å", "Cr1": "8 V (4 at 2.52 and 4 at 2.57 Å) and 6 Cr (4 at 2.95 and 2 at 2.97 Å)", "Cr2": "4 Mo at 2.57 Å, 4 V at 2.60 Å and 6 Cr at 2.97 Å", "Cr3": "6 V (2 at 2.54 and 4 at 2.57 Å), 2 Mo at 2.58 Å and 6 Cr (2 at 2.95 and 4 at 2.97 Å)"}, "lowest_mixture_of_other_formulas": [{"formula": "Cr", "share_of_atoms": 0.5}, {"formula": "V3Mo2", "space_group": "R-3m", "share_of_atoms": 0.275, "formation_energy_eV_per_atom": -0.121, "structure_is_by_analogy": true}, {"formula": "V14Mo", "space_group": "P-1", "share_of_atoms": 0.225, "formation_energy_eV_per_atom": -0.04, "structure_is_from": "our own calculations"}], "energy_above_that_mixture_meV_per_atom": 84}, "run_times": {"relaxation_and_ground_state": ["The learned potential PET-OMat, first guess at the structure, which DFT may not use (8 atoms): 7 s on 4 vCPUs (Intel Xeon).", "r²SCAN single point, 2 runs (8 atoms, spin-polarised): 45 s (80 k-points) and 68 s (252 k-points, light settings) on 4 vCPUs (Intel Xeon).", "r²SCAN relaxation, 5 runs: from 18 s (8 atoms, 864 k-points, 4 steps) to 2.2 min (16 atoms, 216 k-points, spin-polarised, 8 steps) on 16 vCPUs (Intel Xeon), summing to 4.2 min.", "r²SCAN single point, 69 runs: from 11 s (8 atoms, 288 k-points, light settings) to 2.4 min (16 atoms, 144 k-points, spin-polarised, light settings) on 4 vCPUs (Intel Xeon), summing to 52 min.", "r²SCAN single point (8 atoms, 840 k-points, spin-polarised): 19 s on 16 vCPUs (Intel Xeon).", "r²SCAN relaxation (16 atoms, 216 k-points, spin-polarised, 6 steps): 8.6 min on 16 vCPUs (AMD EPYC).", "r²SCAN single point with band energies (8 atoms, 840 k-points, bands at 366 k-points, spin-polarised): 37 s on 16 vCPUs (Intel Xeon).", "Together these used 7.3 vCPU-hours."]}}